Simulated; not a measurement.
{"formula": "Sr3CaO4", "space_group": "Cmmm", "property": "Raman spectrum", "method": {"name": "harmonic modes at Γ, from force constants, Born charges and Raman tensors by perturbation theory in r²SCAN, with Placzek's formula for a powder's areas at 532 nm and 300 K, off resonance", "program": "The DFT code, with our own scripts for the modes, their symmetries and their areas", "known_error": "In our tests on 40 insulators, half of 110 measured Raman lines were met within 1.4%, and nine in ten within 7%; the line of largest area was the one that is measured strongest in 8 of 10 crystals (whose spectra we took from memory), and no efficiency was set against a measured one."}, "notes": ["Strongest means of largest area. Widths aren't calculated, and a narrow line may stand taller.", "Only a few kinds of bond are examined in naming a mode's motion, so it may also stretch others.", "The remaining notes are on the crystal's structure and ground state.", "The gap in r²SCAN is typically 20 to 30% too narrow, by our tests."], "values": {"lines_allowed_by_symmetry": 6, "strongest_line_cm-1": 422, "strongest_line_percent_of_area": 89, "strongest_line_efficiency_1e-9_per_cm_per_sr": 2.6, "total_efficiency_1e-9_per_cm_per_sr": 2.9, "lines": [{"frequency_cm-1": 241, "symmetry": "Ag", "area_percent_of_strongest": 3, "kinetic_energy_and_motion": "O 100%"}, {"frequency_cm-1": 245, "symmetry": "B2g", "area_percent_of_strongest": "<1", "kinetic_energy_and_motion": "O 100%"}, {"frequency_cm-1": 315, "symmetry": "B3g", "area_percent_of_strongest": 2, "kinetic_energy_and_motion": "O 100%; stretches Sr–O"}, {"frequency_cm-1": 320, "symmetry": "B1g", "area_percent_of_strongest": "<1", "kinetic_energy_and_motion": "O 100%; stretches Sr–O"}, {"frequency_cm-1": 422, "symmetry": "Ag", "area_percent_of_strongest": 100, "kinetic_energy_and_motion": "O 100%"}, {"frequency_cm-1": 464, "symmetry": "B1g", "area_percent_of_strongest": 6, "kinetic_energy_and_motion": "O 100%; stretches Sr–O"}], "optical_modes_by_where_symmetry_allows_them": {"Raman": "2Ag + 2B1g + B2g + B3g", "infrared": "4B1u + 5B2u + 5B3u", "neither Raman nor infrared": "Au"}, "mean_electronic_permittivity": 3.53}, "structure": {"cell": {"a": 7.181, "b": 10.146, "c": 3.587}, "sites": [["Sr", "2a", 0, 0, 0], ["Sr", "4f", 0.25, 0.25, 0.5], ["Ca", "2b", 0.5, 0, 0], ["O", "4h", 0.2589, 0, 0.5], ["O", "4i", 0, 0.2551, 0]], "relaxed_in": "r²SCAN", "starting_structure": "a calculated one from the Alexandria database"}, "ground_state": {"method": "r²SCAN", "program": "dft", "energy_above_hull_meV_per_atom": 27, "magnetic_order": "none"}, "notes_on_the_results": {"notes": ["In the vibration at 422 cm⁻¹, with the largest move of an atom taken as 0.1 Å, the first-order changes of length include +0.07 Å for Ca–O (2.48 to 2.49 Å long) and −0.07 to 0.00 Å for Sr–O (2.54 to 2.59 Å long, and changing most at 2.58).", "For the three strongest lines, the sites with at least 15% of the kinetic energy are: O1 (69%) and O2 (31%) in the Ag line at 422 cm⁻¹; O2 (64%) and O1 (36%) in the B1g line at 464 cm⁻¹; O2 (69%) and O1 (31%) in the Ag line at 241 cm⁻¹. An element's sites are numbered in the structure's order.", "A separate calculation of its harmonic spectrum, by frozen waves, found no imaginary mode at its own wavevectors."]}, "run_times": {"this_property": ["r²SCAN DFPT Γ-point phonons, permittivity and Born charges with their ground state (8 atoms, 80 k-points, further k-points of its own for the field's response): 9 s on 16 vCPUs (AMD EPYC).", "r²SCAN DFPT Raman tensors and χ⁽²⁾ with their ground state (8 atoms, 45 k-points, 112-point k-mesh for the density and further k-points of its own for the field's response): 32 s on 16 vCPUs (AMD EPYC).", "Together these used 11 vCPU-minutes."]}}